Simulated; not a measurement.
{"formula": "Rb4PbPa3O12", "space_group": "Im-3m", "property": "optical response and colour of a metal", "method": {"name": "r²SCAN", "program": "dft", "known_error": "In our tests on 21 metals, its reflectance near 633 nm missed the measured one by 4 percentage points in the median, but by 19 to 28 in copper, TiN and AuAl₂, and in an earlier test by 38 in VN."}, "notes": ["The spectrum is that of independent particles, without local fields or spin–orbit coupling. The free electrons' damping isn't calculated, but taken as 0.1 eV. The transitions between bands are smeared by 0.1 eV, and their lifetimes, which would smooth peaks and dips, are left out.", "A reflectance is a flat surface's at normal incidence, and the colour is that of its mirror reflection in daylight. They and ε are means over polarisations. The film is free-standing and has that mean ε, and the sunlight is AM1.5G. The sphere is far smaller than the wavelength, and a value for a range is a mean over photon energy.", "These are the figures of the magnetic order that is given, and can change much with that order. The plasma energy and colour can be far off if the moments are false. Correlation, which makes the electrons of a narrow f band heavier, is left out, so the real plasma energies are probably lower. r²SCAN misplaces the f levels of Pa, so the transitions from or to them are unreliable.", "The lowest plasmon is taken as the first energy at which ε₁ rises through zero with an ε₂ under 2, or under 5 if that zero is sharp. The strongest peak of energy loss can lie far higher.", "The remaining notes are on the crystal's structure and ground state.", "Few compounds of Pa have been made, so a missing competing phase is likelier than usual.", "Without a U, r²SCAN can turn an insulating oxide or halide with moments into a metal.", "r²SCAN can give a metal moments that are too large, or that the real one lacks, and can choose the wrong order."], "caution": "The crystal's structure or ground state is in some doubt; see the notes after the results.", "structure": {"cell": {"a": 8.708}, "sites": [["Rb", "8c", 0.25, 0.25, 0.25], ["Pb", "2a", 0, 0, 0], ["Pa", "6b", 0, 0.5, 0.5], ["O", "12d", 0.25, 0, 0.5], ["O", "12e", 0.2549, 0, 0]], "relaxed_in": "r²SCAN", "starting_structure": "a calculated one from the Alexandria database"}, "values": {"unscreened_plasma_energy_of_free_electrons_eV": 1.61, "lowest_plasmon_eV": 0.88, "interband_onset_eV": null, "width_of_clear_window_above_plasmon_eV": 0.25, "reflectance_percent": {"450 nm": 18, "550 nm": 11, "633 nm": 10, "650 nm": 9}, "permittivity_at_633_nm": {"ε1": 3.5, "ε2": 0.49}, "interband_ε2": {"0.5 eV": 4.4, "0.75 eV": 1.9, "1 eV": 0.7, "1.25 eV": 1.6, "1.5 eV": 1.2, "2 eV": 0.44, "3 eV": 0.93, "5 eV": 4.5}, "colour_CIELAB": {"L*": 40, "a*": 0, "b*": -12, "C*": 12}, "sunlight_absorbed_by_an_opaque_piece_percent": 85, "daylight_through_a_10_nm_film_percent": 94, "absorption_of_a_small_sphere_in_water_um2_per_um3": {"400 to 700 nm": 2.6, "700 to 1350 nm": 4.5}, "mean_interband_ε2_from_800_to_2500_nm": 1.8}, "ground_state": {"method": "r²SCAN", "program": "dft", "energy_above_hull_meV_per_atom": 52, "magnetic_order": "ferromagnetic", "kind_of_order_is_decided_in_this_method": false}, "notes_on_the_results": {"notes": ["With the transitions between bands, the lowest plasmon lies at 0.88 eV, where the mean ε₁ rises through zero and ε₂, with the free electrons' part, is 1.2.", "Up to 8 eV, the mean ε₂ of the transitions between bands has 5 peaks, of which the lowest in energy and the most prominent are 1.7 at 1.3 eV, 3.2 at 3.2 eV, 4.4 at 4.9 eV and 5.0 at 6.2 eV. It is already over 1 at 0.3 eV, the lowest energy that is looked at, so no onset is given. But it falls under 1 higher up. Counting only energies below 5 eV, it stays there longest from 1.61 eV, and that stretch ends at 2.72 eV. It stays under 1 from the plasmon up to 1.13 eV, which is a clear window of 0.25 eV.", "Between 0.5 and 5 eV, a small sphere of it in water absorbs with its most prominent peak at 0.75 eV, where its cross-section for each volume is 25 μm² per μm³ and ε is −2.3 + 2.5i. By 5 eV that cross-section has risen further, to 33. The sphere's plasmon needs ε₁ near −3.5 and a small ε₂.", "The remaining notes are on the crystal's structure and ground state.", "The magnetic order is undecided, since the lowest states are too close to rank with confidence.", "The ground state's Fermi level lies about 0.2 eV below a gap of about 2.2 eV, with 1 hole between them for every 20 atoms. A functional without exact exchange, or a high symmetry, can spread out a carrier that the real crystal traps.", "The moments vanish in a run with spin–orbit coupling, so the magnetic order that is given may exist only without it."]}, "run_times": {"this_property": ["r²SCAN single point with independent-particle optics (20 atoms, 7×7×7 k-mesh, 134 empty bands, k·p interpolation between the k-points, spin-polarised): 19 min on 16 vCPUs (Intel Xeon)."]}}